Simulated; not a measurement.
{"formula": "VPS4", "space_group": "C2/m", "property": "band gap", "method": {"name": "HSE06, without phonons or spin–orbit coupling", "program": "dft", "known_error": "In our tests on 44 magnetic insulators of 3d metals, HSE06 missed the measured gap, mostly an edge of absorption, by 0.7 eV on average, and was usually too wide."}, "notes": ["Whether the gap is direct is judged in the zone of the magnetic cell, which is twice as large as the crystal's primitive cell and folds its bands.", "HSE06 can open a false gap in a magnetic chalcogenide, pnictide or intermetallic compound of V, Cr, Fe, Co or Ni that is really a metal, or make a real gap far too wide: in one of our tests three times the measured one.", "The remaining notes are on the crystal's structure and ground state.", "r²SCAN+rVV10 can choose the wrong magnetic order, or give one to a crystal that really has none."], "structure": {"cell": {"a": 10.899, "b": 7.277, "c": 6.225, "beta": 91.45}, "sites": [["V", "4g", 0, 0.247, 0], ["P", "4i", 0.3013, 0, 0.1685], ["S", "4i", 0.1098, 0, 0.1981], ["S", "4i", 0.3671, 0, 0.8604], ["S", "8j", 0.1313, 0.2646, 0.699]], "relaxed_in": "r²SCAN+rVV10", "starting_structure": "a calculated one from the Open Quantum Materials Database"}, "values": {"band_gap_eV": 1.88, "gap_type": "indirect", "least_direct_gap_eV": 1.94}, "ground_state": {"method": "r²SCAN+rVV10", "program": "dft", "energy_above_hull_meV_per_atom": 0, "band_gap_eV": 0.59, "magnetic_order": "antiferromagnetic"}, "run_times": {"this_property": ["HSE06 single point with band energies (24 atoms, 18 k-points, bands at 6 k-points, spin-polarised): 92 s on 16 vCPUs (AMD EPYC)."]}}